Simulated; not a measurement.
{"formula": "SrAg10Zn2", "space_group": "Fmmm", "property": "electric field gradients and quadrupole couplings", "method": {"name": "r²SCAN", "program": "dft", "known_error": "In our tests on 74 crystals, 83 quadrupole couplings of various elements lay typically 10% from the measured ones, and within 25% four times in five, though small ones can be far off."}, "notes": ["The gradients are for atoms at rest. Vzz is the tensor's principal value of largest size. A coupling is the size of eQVzz/h, for the isotope's tabulated quadrupole moment Q (Stone, IAEA, INDC(NDS)-0833, 2021). A site's number counts its element's sites in the structure's order."], "caution": "Some of these results are doubtful; see the notes after them.", "structure": {"cell": {"a": 5.379, "b": 13.266, "c": 13.572}, "sites": [["Sr", "4a", 0, 0, 0], ["Ag", "8e", 0.25, 0.25, 0], ["Ag", "16m", 0, 0.1085, 0.3842], ["Ag", "16m", 0, 0.1737, 0.1781], ["Zn", "8d", 0.25, 0, 0.25]], "relaxed_in": "r²SCAN", "starting_structure": "a calculated one from the Alexandria database"}, "values": {"sites": {"Sr": {"Vzz_1e21_V_per_m2": null}, "Ag1": {"Vzz_1e21_V_per_m2": 7.36, "asymmetry": 0.89}, "Ag2": {"Vzz_1e21_V_per_m2": -6.49, "asymmetry": 0.04}, "Ag3": {"Vzz_1e21_V_per_m2": 4.32, "asymmetry": 0.55}, "Zn": {"Vzz_1e21_V_per_m2": -2.74, "asymmetry": 0.83, "Vzz_axis": "at 35° to its shortest bond (to Ag)", "isotope": "67Zn", "quadrupole_coupling_size_MHz": 8.07, "highest_NQR_line_MHz": 2.2}}}, "ground_state": {"method": "r²SCAN", "program": "dft", "energy_above_hull_meV_per_atom": 11, "magnetic_order": "none"}, "notes_on_the_results": {"notes": ["In 10²¹ V/m², Vzz comes out as −0.51 (asymmetry 0.65) at Sr. That isn't given as a value, since it changes much with the k-points.", "At Ag1, Ag2 and Ag3, a coarser mesh of k-points may change the gradient by up to a quarter, or by 0.04 × 10²¹ V/m² where it is small.", "Where the asymmetry is near 1, Vzz's sign and axis say little."]}, "run_times": {"this_property": ["r²SCAN single point with electric field gradients, 2 runs (13 atoms): 19 s (360 k-points) and 26 s (768 k-points) on 16 vCPUs (Intel Xeon)."]}}